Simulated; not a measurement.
{"formula": "C12H17N3O2S", "space_group": "Pc", "property": "relaxed structure and formation energy", "method": {"name": "r²SCAN+rVV10", "program": "dft", "known_error": "On molecular and organic crystals with hydrogen in our tests, none with a Hubbard U, it put 14 formation energies 0.1 eV per atom below their measured enthalpies, and made volumes 5% too small, on average. Its competing phases and elements may have used any of our builds. Put on one zero, their energies agreed within 0.13 meV per atom in nine of ten, but about one magnetic run in fifty ended in another state."}, "notes": ["The hull is built from a list of measured and predicted phases of these elements, in the same method. Most of those were relaxed by a learned potential and then loosely by DFT, which in a few left the potential's cell as it was.", "The formation energy leaves out zero-point energy, which matters with so much hydrogen, and in our tests those of compounds rich in N–H bonds lay 0.06 to 0.19 eV per atom below their measured enthalpies.", "The cohesive energy is relative to free atoms, and not to free molecules.", "An organic compound can lie far above the hull and still keep, since its bonds change only over high barriers.", "The groups are judged by their atoms' distances, and leave out bonds to metals.", "A label such as C1 counts that element's sites, in the structure's order.", "The formation energy is relative to graphite, H₂ molecules, O₂ molecules, N₂ molecules and orthorhombic S₈.", "Our list of phases has no other structure of this formula, so none was compared.", "In a crystal of molecules, the gap in r²SCAN+rVV10 was typically 35 to 45% narrower than by G₀W₀ in our tests."], "values": {"formation_energy_eV_per_atom": -0.159, "energy_above_hull_meV_per_atom": 205, "cohesive_energy_eV_per_atom": 4.6, "band_gap_eV": 3.61, "gap_is_direct": true, "least_direct_gap_eV": 3.61, "density_g_per_cm3": 1.35, "volume_Å3_per_atom": 9.37, "magnetic_order": "none", "covalent_groups_of_non_metals_per_formula_unit": {"C12H17N3O2S": 1}, "dimensions_of_bonding": 0, "is_polar": true, "nearest_neighbours_Å": {"H–O": 1.0, "H–N": 1.02, "C–H": 1.08, "C–N": 1.28, "C–O": 1.35, "C–C": 1.38, "C–S": 1.69}, "neighbours": {"C1 and C7": "1 O at 1.35 to 1.36 Å and 2 C at 1.39 to 1.40 Å", "C2": "1 N at 1.28 Å and 2 C at 1.48 and 1.49 Å", "C3, C6 and C8": "1 H at 1.08 to 1.09 Å and 2 C at 1.38 to 1.40 Å (C–C–C 119 to 122°)", "C4": "3 C (2 at 1.40 and 1 at 1.48 Å)", "C5 and C10": "3 H at 1.09 Å and 1 C at 1.49 to 1.51 Å", "C9": "3 H at 1.09 Å and 1 O at 1.43 Å", "C11": "2 H at 1.09 Å (108° apart), 1 N at 1.45 Å and 1 C at 1.51 Å (N–C–C 110°)", "C12": "2 N at 1.33 and 1.36 Å (116° apart) and 1 S at 1.69 Å", "H1, H2, H3, H4, H5, H6, H7, H8, H9, H10, H11, H12, H13 and H17": "1 C at 1.08 to 1.09 Å", "H14": "1 N at 1.02 Å, facing 1 S at 2.98 Å (N–H···S 130°), with 1 N to the side at 2.17 Å (N–H···N 105°)", "H15": "1 O at 1.00 Å, facing 1 S at 2.14 Å (O–H···S 176°)", "H16": "1 N at 1.02 Å, facing 1 O at 2.82 Å (N–H···O 138°, beyond van der Waals contact)", "O1": "2 C at 1.36 and 1.43 Å (117° apart)", "O2": "1 H at 1.00 Å and 1 C at 1.35 Å", "N1": "1 H at 1.02 Å and 2 C at 1.33 and 1.45 Å (C–N–C 125°)", "N2": "1 H at 1.02 Å, 1 C at 1.36 Å and 1 N at 1.37 Å (C–N–N 120°)", "N3": "1 C at 1.28 Å and 1 N at 1.37 Å (C–N–N 117°)", "S": "1 C at 1.69 Å"}, "lowest_mixture_of_other_formulas": [{"formula": "C", "share_of_atoms": 0.329}, {"formula": "(NH4)2S", "space_group": "Fm-3m", "share_of_atoms": 0.314, "formation_energy_eV_per_atom": -0.377, "structure_is_from": "OQMD"}, {"formula": "NH3·H2O", "space_group": "Pbca", "share_of_atoms": 0.2, "formation_energy_eV_per_atom": -0.675}, {"formula": "H2O", "space_group": "R-3", "share_of_atoms": 0.086, "formation_energy_eV_per_atom": -1.067, "structure_is_from": "the Materials Project"}, {"formula": "CH4", "space_group": "I-43m", "share_of_atoms": 0.071, "formation_energy_eV_per_atom": -0.258, "structure_is_from": "the Materials Project"}], "energy_above_that_mixture_meV_per_atom": 205}, "structure": {"cell": {"a": 8.549, "b": 7.968, "c": 9.889, "beta": 103.14}, "sites": [["C", "2a", 0, -0.0022, 0], ["C", "2a", 0.0438, 0.3131, 0.4863], ["C", "2a", 0.0483, 0.1631, 0.9849], ["C", "2a", 0.0884, 0.1365, 0.4651], ["C", "2a", 0.1268, 0.3977, 0.6169], ["C", "2a", 0.1848, 0.192, 0.9352], ["C", "2a", 0.2221, 0.1033, 0.409], ["C", "2a", 0.2716, 0.0609, 0.8949], ["C", "2a", 0.4152, 0.2147, 0.2941], ["C", "2a", 0.5853, 0.1827, 0.6768], ["C", "2a", 0.6244, 0.3395, 0.6046], ["C", "2a", 0.7509, 0.3891, 0.1822], ["H", "2a", 0.0949, 0.5299, 0.618], ["H", "2a", 0.0936, 0.3348, 0.7045], ["H", "2a", 0.2571, 0.385, 0.632], ["H", "2a", 0.2255, 0.32, 0.9278], ["H", "2a", 0.3765, 0.0865, 0.8549], ["H", "2a", 0.3645, 0.1471, 0.1981], ["H", "2a", 0.4531, 0.3393, 0.2699], ["H", "2a", 0.5188, 0.1461, 0.3543], ["H", "2a", 0.5153, 0.4064, 0.5541], ["H", "2a", 0.5197, 0.093, 0.6015], ["H", "2a", 0.5119, 0.2145, 0.75], ["H", "2a", 0.6891, 0.308, 0.5245], ["H", "2a", 0.6948, 0.1211, 0.7338], ["H", "2a", 0.783, 0.4031, 0.7981], ["H", "2a", 0.8034, 0.0635, 0.0504], ["H", "2a", 0.8847, 0.1864, 0.2702], ["H", "2a", 0.9778, 0.2657, 0.0113], ["O", "2a", 0.296, 0.241, 0.3724], ["O", "2a", 0.8685, 0.0397, 0.5487], ["N", "2a", 0.7236, 0.4506, 0.7053], ["N", "2a", 0.86, 0.3094, 0.2828], ["N", "2a", 0.9367, 0.3945, 0.3988], ["S", "2a", 0.6564, 0.2828, 0.0384]], "relaxed_in": "r²SCAN+rVV10", "before_relaxation": {"source": "a measured one from the Crystallography Open Database", "space_group": "Pc", "cell": {"a": 8.568, "b": 8.039, "c": 10.381, "beta": 103.51}, "sites": [["C", "2a", 0, 0.0067, 0], ["C", "2a", 0.0283, 0.3025, 0.4911], ["C", "2a", 0.0542, 0.1677, 0.9846], ["C", "2a", 0.0808, 0.1311, 0.4673], ["C", "2a", 0.1007, 0.3811, 0.6206], ["C", "2a", 0.1899, 0.1879, 0.9387], ["C", "2a", 0.2159, 0.1064, 0.4156], ["C", "2a", 0.2705, 0.0556, 0.9023], ["C", "2a", 0.4053, 0.2315, 0.3094], ["C", "2a", 0.5933, 0.1835, 0.698], ["C", "2a", 0.6141, 0.3416, 0.6304], ["C", "2a", 0.7437, 0.3906, 0.1978], ["H", "2a", 0.0571, 0.4908, 0.6232], ["H", "2a", 0.0768, 0.3151, 0.6907], ["H", "2a", 0.2149, 0.3883, 0.6318], ["H", "2a", 0.2287, 0.2948, 0.9319], ["H", "2a", 0.3609, 0.0731, 0.869], ["H", "2a", 0.3622, 0.17, 0.2298], ["H", "2a", 0.4383, 0.3398, 0.2869], ["H", "2a", 0.4962, 0.1733, 0.3617], ["H", "2a", 0.5102, 0.3914, 0.5936], ["H", "2a", 0.5309, 0.1075, 0.6352], ["H", "2a", 0.539, 0.2052, 0.7674], ["H", "2a", 0.666, 0.32, 0.5584], ["H", "2a", 0.6966, 0.1356, 0.7353], ["H", "2a", 0.7356, 0.425, 0.7978], ["H", "2a", 0.8141, 0.0595, 0.0453], ["H", "2a", 0.8806, 0.198, 0.2818], ["H", "2a", 0.9988, 0.2595, 0.0052], ["O", "2a", 0.2846, 0.2488, 0.384], ["O", "2a", 0.8676, 0.0256, 0.5481], ["N", "2a", 0.713, 0.4558, 0.7265], ["N", "2a", 0.8532, 0.307, 0.2904], ["N", "2a", 0.9225, 0.3855, 0.4084], ["S", "2a", 0.6559, 0.2958, 0.054]]}}, "measured": ["The calculation began from the structure of COD 2236163 (Anderson et al., Acta Crystallographica E, 2012, doi:10.1107/S1600536812039323)."], "notes_on_the_results": {"notes": ["DFT reaches this structure both by itself and after a learned potential has taken the relaxation's first steps. No distortion of lower symmetry was looked for, except any that an order of spins or orbitals brings, so the crystal may be unstable against one.", "Its volume ends 6% smaller than in the measured structure from which it began. The calculation leaves out thermal and zero-point expansion.", "The strongest bonds, judged by their lengths, form separate C₁₂H₁₇O₂N₃S groups, and the shortest contact between those is H–H at 2.00 Å. Between atoms other than H it is O–S at 3.13 Å.", "No moments survive from a start with parallel spins.", "The band gap is direct, at the zone-boundary point k = (0.5, 0.5, 0). The valence bands are as high at a point near k = (0.39, 0.5, −0.13), to within 0.01 eV. Here k is in the reciprocal axes of the conventional cell."]}, "run_times": {"relaxation_and_ground_state": ["The learned potential PET-MAD, first guess at the structure, which DFT may not use (70 atoms): 62 s on 4 vCPUs (AMD EPYC).", "r²SCAN+rVV10 single point, 2 runs (70 atoms, 18 k-points, spin-polarised): 23 s each on 16 vCPUs (AMD EPYC).", "r²SCAN+rVV10 relaxation, 4 runs (70 atoms): from 20 s (18 k-points, 2 steps) to 53 s (18 k-points, 17 steps) on 16 vCPUs (AMD EPYC), summing to 2.4 min.", "r²SCAN+rVV10 single point with band energies, 3 runs (70 atoms, 18 k-points): from 11 s (bands at 11 k-points) to 50 s (bands at 70 k-points) on 16 vCPUs (AMD EPYC), summing to 88 s.", "Together these used 78 vCPU-minutes."]}}